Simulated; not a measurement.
{"formula": "PtAu2F6", "space_group": "P2_1/c", "property": "Seebeck coefficient against doping and temperature", "of": {"carriers": "electrons"}, "method": {"name": "Boltzmann equation at a constant relaxation time, on HSE06's bands with spin–orbit coupling, as our own script fitted them to its levels and r²SCAN's", "program": "The DFT code and BoltzTraP2 26.3.1", "known_error": "In our tests on 16 doped crystals with gaps under 1 eV in r²SCAN, it missed 66 measured coefficients by 20 μV/K in the median, and nine in ten by under 70. Our checks add no k-points between the lines that a note describes, so a value can occasionally be off by several times what they show, above all where many bands cross near an edge, as in a supercell."}, "notes": ["Each mass is that of one parabolic band with as many electrons and the same conductivity or Seebeck coefficient.", "While one sign of carrier conducts, the coefficient depends on how the relaxation time changes with energy, and not on its length. The second set of values has scattering in proportion to the density of states, which in doped crystals missed measurements by more, nearly always falling short, and sometimes had the wrong sign.", "Doping only moves the Fermi level in the static crystal's bands, which is crude at 10²¹ per cm³. Phonon drag and polarons are left out, and whether the crystal can be so doped or so heated isn't calculated."], "caution": "Some of these results are doubtful; see the notes after them.", "values": {"net_doping_per_cm3": [1e+18, 1e+19, 1e+20, 1e+21], "seebeck_coefficient_microvolt_per_K": {"300 K": [-651, -453, -258, -88], "600 K": [-731, -532, -335, -148], "900 K": [-764, -573, -375, -181]}, "seebeck_coefficient_with_scattering_by_density_of_states_microvolt_per_K": {"300 K": [-608, -410, -219, -69], "600 K": [-694, -495, -299, -116], "900 K": [-730, -539, -341, -150]}, "seebeck_coefficient_by_axis_microvolt_per_K": {"best conducting": {"300 K": [-657, -459, -264, -92], "600 K": [-735, -537, -340, -150], "900 K": [-764, -577, -379, -184]}, "second": {"300 K": [-651, -453, -259, -85], "600 K": [-726, -528, -330, -140], "900 K": [-761, -564, -366, -170]}, "third": {"300 K": [-602, -403, -207, -57], "600 K": [-704, -506, -312, -160], "900 K": [-780, -584, -389, -214]}}, "conductivity_over_relaxation_time_1e18_per_ohm_m_s": {"300 K": [0.015, 0.15, 1.5, 13], "600 K": [0.014, 0.14, 1.3, 13], "900 K": [0.012, 0.12, 1.2, 12]}, "conductivity_over_relaxation_time_by_axis_1e18_per_ohm_m_s": {"best conducting": {"300 K": [0.026, 0.26, 2.6, 25], "600 K": [0.025, 0.25, 2.5, 24], "900 K": [0.024, 0.23, 2.3, 22]}, "second": {"300 K": [0.015, 0.15, 1.5, 14], "600 K": [0.013, 0.13, 1.3, 12], "900 K": [0.012, 0.12, 1.2, 11]}, "third": {"300 K": [0.0033, 0.033, 0.31, 1.5], "600 K": [0.0021, 0.021, 0.21, 1.6], "900 K": [0.0019, 0.019, 0.19, 1.7]}}, "undoped_seebeck_coefficient_microvolt_per_K": {"900 K": 125}, "undoped_seebeck_coefficient_with_scattering_by_density_of_states_microvolt_per_K": {"900 K": 128}, "undoped_seebeck_coefficient_by_axis_microvolt_per_K": {"best conducting": {"900 K": 334}, "second": {"900 K": -849}, "third": {"900 K": -456}}, "undoped_conductivity_over_relaxation_time_1e18_per_ohm_m_s": {"900 K": 0.0015}, "undoped_conductivity_over_relaxation_time_by_axis_1e18_per_ohm_m_s": {"best conducting": {"900 K": 0.0036}, "second": {"900 K": 0.00069}, "third": {"900 K": 0.00014}}, "undoped_carriers_of_each_sign_per_cm3": {"900 K": 5.4e+16}, "fermi_level_above_the_conduction_band_bottom_eV": {"300 K": [-0.13, -0.07, -0.01, 0.1], "600 K": [-0.32, -0.2, -0.08, 0.08], "900 K": [-0.52, -0.35, -0.16, 0.04]}, "conductivity_mass_in_electron_masses": {"300 K": [1.9, 1.9, 1.9, 2.1], "600 K": [2.1, 2.1, 2.1, 2.2], "900 K": [2.3, 2.3, 2.3, 2.4]}, "seebeck_mass_in_electron_masses": {"300 K": [3.4, 3.4, 3.4, 3.1], "600 K": [3.1, 3.1, 3.1, 3.0], "900 K": [2.9, 2.9, 2.9, 2.7]}, "highest_power_factor_over_relaxation_time_1e10_W_per_m_K2_s": {"300 K": 13, "600 K": 28, "900 K": 38}, "doping_at_that_power_factor_per_cm3": {"300 K": 4e+20, "600 K": 8e+20, "900 K": 1e+21}, "seebeck_coefficient_at_that_power_factor_microvolt_per_K": {"300 K": -156, "600 K": -162, "900 K": -181}, "gap_of_these_bands_eV": 1.52}, "structure": {"cell": {"a": 5.413, "b": 5.523, "c": 8.653, "beta": 98.77}, "sites": [["Pt", "2a", 0, 0, 0], ["Au", "4e", 0.4569, 0.1961, 0.7503], ["F", "4e", 0.0222, 0.5079, 0.7249], ["F", "4e", 0.2152, 0.2135, 0.5328], ["F", "4e", 0.3064, 0.6943, 0.5302]], "relaxed_in": "r²SCAN+rVV10", "starting_structure": "a calculated one from the Alexandria database"}, "ground_state": {"method": "r²SCAN+rVV10", "program": "dft", "energy_above_hull_meV_per_atom": 66, "magnetic_order": "none"}, "notes_on_the_results": {"notes": ["The bands are r²SCAN's, corrected by a fit to HSE06's own levels at 38 k-points. Near the edges the fit misses a point that is left out of it by about 3 meV, on average.", "The bands have a gap of 1.52 eV, against a gap of 0.63 eV in r²SCAN with spin–orbit coupling.", "Within 0.3 eV of their bottom, the conduction bands have minima at the zone-boundary point k = (0.5, 0.5, 0) (one valley, shared by 2 bands) and at Γ (one valley, 0.15 eV higher). Here k is in the reciprocal axes of the conventional cell. Valleys with a barrier of under 15 meV between them count as one. Where two bands cross, the interpolation can make the crossing look like a valley.", "The sums count the calculated bands' states within 1.2 eV of the band edges, with BoltzTraP2's limit on the Fermi function's argument (fd._FD_XMAX) set to 60. For the second set, our script finds the mean squared velocity at each energy in bins of 0.005 meV, on up to eight randomly shifted k-meshes.", "BoltzTraP2 interpolated the bands from 1,818 k-points that symmetry leaves distinct, and misses further points near the edges by about 1 meV. The crystal's lattice planes lie up to 8.6 Å apart, so each k-point near a band edge was put on a line of 16 across the zone, at right angles to those planes. As a check, the sums were repeated with lines of half as many, and with a Fourier series that is smoother from one line to the next, each time with other random shifts. That changes the given tables of Seebeck coefficients and conductivities by 1% or less, with a coefficient's size taken as at least 86 μV/K and at most 500.", "The undoped values hang on the gap, and the coefficient above all on the assumption that electrons and holes have the same relaxation time. At 900 K they hold only for a perfect crystal, since a real one's defects can outnumber so few carriers. At 300 and 600 K so few carriers cross the gap that they aren't given.", "The values without an axis are for grains of all orientations side by side. In so low a symmetry the axes are the conductivity's principal ones, which are found anew at each doping and temperature. It can conduct under 5% as well along the third as it does at best, so the coefficient there is of little use.", "The highest power factor is sought among the dopings of 10¹⁷ to 10²¹ per cm³ that give the coefficient the carriers' own sign, and leave the Fermi level within 0.5 eV of the gap. At 900 K it is still rising at one of those limits.", "The remaining notes are on the crystal's structure and ground state.", "The crystal's relaxation moved far from the starting structure.", "In our tests on compounds of Rh, Ir, Pd, Pt or Au with oxygen or a halogen, so narrow a gap in r²SCAN+rVV10 was typically 45 to 65% narrower than HSE06's, which may itself be too wide."]}, "run_times": {"this_property": ["r²SCAN single point (18 atoms, 36 k-points): 13 s on 4 vCPUs (AMD EPYC).", "r²SCAN single point (18 atoms, 168 k-points): 14 s on 16 vCPUs (AMD EPYC).", "r²SCAN single point with band energies, 2 runs (18 atoms, 90 k-points): 12 s (bands at 21 k-points) and 17 s (bands at 175 k-points) on 16 vCPUs (AMD EPYC).", "r²SCAN single point with band energies (18 atoms, 90 k-points, bands at 11 k-points): 25 s on 4 vCPUs (AMD EPYC).", "r²SCAN+SOC single point with band energies, 9 runs (18 atoms, 80 k-points): from 27 s (bands at 8 k-points) to 1.7 min (bands at 72 k-points) on 16 vCPUs (Intel Xeon), summing to 10 min.", "Gaussian-process model of a hybrid's correction to the bands, 3 runs: 2 s each on 4 vCPUs (AMD EPYC), summing to 6 s.", "HSE06+SOC single point with band energies, 4 runs (18 atoms, 18 k-points, light settings): from 92 s to 1.8 min (both of those: bands at 6 k-points) on 32 vCPUs (Intel Xeon), summing to 6.6 min.", "r²SCAN+SOC single point with band energies, 18 runs (18 atoms, 80 k-points): from 36 s to 8.8 min (both of those: bands at 77 k-points) on 16 vCPUs (Intel Xeon), summing to 38 min.", "BoltzTraP2, band interpolation and Boltzmann transport, 3 runs (18 atoms, 6 bands): from 10 s (919 irreducible k-points) to 17 s (1,818 irreducible k-points) on 4 vCPUs (AMD EPYC), summing to 42 s.", "BoltzTraP2, band interpolation and search for valleys (18 atoms, 6 bands, 433 irreducible k-points): 3 s on 4 vCPUs (AMD EPYC).", "Together these used 17 vCPU-hours."]}}